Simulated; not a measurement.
{"formula": "BaZnO2", "space_group": "Pna2_1", "property": "refractive index and optical absorption", "method": {"name": "r²SCAN by independent particles, moved to HSE06's gap, without excitons, local fields, phonons or spin–orbit coupling", "program": "dft", "known_error": "In our tests on 54 crystals with direct gaps over 1.2 eV, it missed the refractive index measured below the gap by 3% on average, while Abbe numbers were about a quarter too high, and absorption near the edge was often only half the measured."}, "notes": ["The onsets share the error of HSE06's gap. In our tests on 31 oxides and halides of Zn, Cd, Ga, In, Ge, Sn or Sb, HSE06's gap was nearly always narrower than the measured one, by 0.55 eV on average.", "The remaining notes are on the crystal's structure and ground state.", "The gap in r²SCAN is typically 20 to 30% too narrow, by our tests."], "caution": "The crystal's structure or ground state is in some doubt; see the notes after the results.", "structure": {"cell": {"a": 6.34, "b": 7.34, "c": 5.863}, "sites": [["Ba", "4a", 0.1419, 0.1114, 0], ["Zn", "4a", 0.0762, 0.633, 0.0057], ["O", "4a", 0.0027, 0.4168, 0.8245], ["O", "4a", 0.1166, 0.1587, 0.4446]], "relaxed_in": "r²SCAN", "starting_structure": "a calculated one from the Alexandria database"}, "values": {"refractive_index_at_long_wavelengths": 1.91, "electronic_permittivity": 3.66, "refractive_index_at_589_nm": 1.96, "refractive_index_at_589_nm_by_polarisation": {"along a": 2.01, "along b": 1.94, "along c": 1.93}, "birefringence_at_long_wavelengths": 0.07, "birefringence_at_589_nm": 0.08, "abbe_number": 28, "onset_of_direct_absorption_at_1_per_μm_eV": 3.9, "onset_above_band_gap_eV": 0.13, "onset_of_direct_absorption_at_10_per_μm_eV": 4.88, "direct_absorption_at_589_nm_per_μm": 0, "efficiency_of_an_ideal_solar_cell_0.5_μm_thick_by_direct_absorption_percent": 0.1}, "ground_state": {"method": "r²SCAN", "program": "dft", "energy_above_hull_meV_per_atom": 79, "magnetic_order": "none"}, "notes_on_the_results": {"notes": ["Every transition is moved up by 1.07 eV, which makes the least direct gap 3.82 eV, as in HSE06. The band gap in HSE06 is 3.77 eV, and without phonons nothing is absorbed between the two.", "The transition across r²SCAN's least direct gap, at Γ, is weak: its Kane energy 2|p|²/m is 0.87 eV, as a mean over polarisations (0.00 along a, 0.00 along b and 2.6 along c). The first transition at that point whose mean Kane energy is 1 eV or more lies 0.27 eV higher.", "Some polarisation reaches 1 per μm at 3.84 eV, and at 4.09 eV all of them do, a spread of 0.25 eV. By axis, it is first reached at 4.09 eV along a, 3.93 eV along b and 3.84 eV along c.", "Up to 11 eV, the mean ε₂, smoothed, has a peak of 4.2 at 6.8 eV.", "The remaining notes are on the crystal's structure and ground state.", "The crystal lies 79 meV per atom above another structure of this formula, a measured one (COD 1540010) in space group P3_121."]}, "run_times": {"this_property": ["HSE06 single point with band energies (16 atoms, 36 k-points, bands at 7 k-points): 29 s on 16 vCPUs (AMD EPYC).", "r²SCAN single point with independent-particle optics, 2 runs (16 atoms, 72 k-points): 30 s (1 k-point for the optics, 48 empty bands) and 9.1 min (76 empty bands) on 4 vCPUs (AMD EPYC).", "Together these used 46 vCPU-minutes."]}}